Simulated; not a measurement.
{"formula": "Bi2TiO5", "space_group": "Cmc2_1", "property": "infrared spectrum", "method": {"name": "r²SCAN, from the harmonic vibrations at Γ and the Born charges", "program": "dft", "known_error": "In our tests of r²SCAN on 200 measured infrared and Raman lines of 41 crystals, half of the frequencies were within 1.6% and nine in ten within 7%, soft ones worst, but no intensity was compared with a measurement."}, "notes": ["By symmetry, the optical modes are 11A2, seen in Raman spectra alone; and 12A1 + 10B1 + 12B2, seen in both Raman and infrared spectra.", "Only a few kinds of bond are examined in naming a mode's motion, so it may also stretch others.", "The lines are at their harmonic, transverse frequencies. Stability away from Γ wasn't calculated. Intensities are areas, averaged over directions and for a mole of the formula as it's written. A relative one has the largest as 100, and is null where symmetry forbids the line. Brackets give the direction of the field that is absorbed. Only the main shares of the kinetic energy are given.", "r²SCAN can greatly overstate the polar distortion of a salt of Pb or Bi, and the frequencies and the static permittivity may then be well off.", "The values leave out spin–orbit coupling.", "The remaining notes are on the crystal's structure and ground state.", "With spin–orbit coupling a gap in r²SCAN is usually too narrow, so it needn't be nearer the real one than the gap without."], "caution": "Some of these results are doubtful; see the notes after them.", "values": {"infrared_active_lines": 34, "strongest_line_cm-1": 664, "its_intensity_km_per_mol": 1397, "total_intensity_km_per_mol": 10383, "highest_polar_longitudinal_frequency_cm-1": 872, "lines": [{"frequency_cm-1": 59, "symmetry": "B2 (∥ b)", "relative_intensity": 11, "raman_active": true, "kinetic_energy": "Bi 88%"}, {"frequency_cm-1": 59, "symmetry": "B1 (∥ a)", "relative_intensity": 0, "raman_active": true, "kinetic_energy": "Bi 81%, O 18%"}, {"frequency_cm-1": 63, "symmetry": "A2", "relative_intensity": null, "raman_active": true, "kinetic_energy": "Bi 95%"}, {"frequency_cm-1": 71, "symmetry": "A1 (∥ c)", "relative_intensity": 14, "raman_active": true, "kinetic_energy": "Bi 44%, O 28%, Ti 28%"}, {"frequency_cm-1": 86, "symmetry": "A2", "relative_intensity": null, "raman_active": true, "kinetic_energy": "Bi 94%"}, {"frequency_cm-1": 97, "symmetry": "A1 (∥ c)", "relative_intensity": 8, "raman_active": true, "kinetic_energy": "Bi 57%, O 37%"}, {"frequency_cm-1": 104, "symmetry": "A2", "relative_intensity": null, "raman_active": true, "kinetic_energy": "Bi 92%"}, {"frequency_cm-1": 109, "symmetry": "B1 (∥ a)", "relative_intensity": 10, "raman_active": true, "kinetic_energy": "O 70%, Bi 22%"}, {"frequency_cm-1": 113, "symmetry": "A1 (∥ c)", "relative_intensity": 0, "raman_active": true, "kinetic_energy": "Bi 68%, O 24%"}, {"frequency_cm-1": 119, "symmetry": "A2", "relative_intensity": null, "raman_active": true, "kinetic_energy": "O 75%, Ti 17%"}, {"frequency_cm-1": 124, "symmetry": "B2 (∥ b)", "relative_intensity": 11, "raman_active": true, "kinetic_energy": "Ti 39%, O 39%, Bi 22%"}, {"frequency_cm-1": 131, "symmetry": "B1 (∥ a)", "relative_intensity": 24, "raman_active": true, "kinetic_energy": "Bi 52%, O 37%"}, {"frequency_cm-1": 139, "symmetry": "A1 (∥ c)", "relative_intensity": 21, "raman_active": true, "kinetic_energy": "O 76%, Ti 17%"}, {"frequency_cm-1": 154, "symmetry": "B2 (∥ b)", "relative_intensity": 0, "raman_active": true, "kinetic_energy": "Bi 89%"}, {"frequency_cm-1": 157, "symmetry": "A2", "relative_intensity": null, "raman_active": true, "kinetic_energy": "O 93%"}, {"frequency_cm-1": 164, "symmetry": "B1 (∥ a)", "relative_intensity": 0, "raman_active": true, "kinetic_energy": "Bi 56%, O 37%"}, {"frequency_cm-1": 202, "symmetry": "A1 (∥ c)", "relative_intensity": 6, "raman_active": true, "kinetic_energy": "O 58%, Bi 35%"}, {"frequency_cm-1": 214, "symmetry": "B2 (∥ b)", "relative_intensity": 18, "raman_active": true, "kinetic_energy": "O 79%"}, {"frequency_cm-1": 228, "symmetry": "B1 (∥ a)", "relative_intensity": 7, "raman_active": true, "kinetic_energy": "O 98%"}, {"frequency_cm-1": 233, "symmetry": "A1 (∥ c)", "relative_intensity": 9, "raman_active": true, "kinetic_energy": "O 80%, Ti 19%"}, {"frequency_cm-1": 245, "symmetry": "B2 (∥ b)", "relative_intensity": 20, "raman_active": true, "kinetic_energy": "O 87%"}, {"frequency_cm-1": 251, "symmetry": "B1 (∥ a)", "relative_intensity": 0, "raman_active": true, "kinetic_energy": "O 93%"}, {"frequency_cm-1": 262, "symmetry": "A2", "relative_intensity": null, "raman_active": true, "kinetic_energy": "O 56%, Ti 43%"}, {"frequency_cm-1": 284, "symmetry": "A2", "relative_intensity": null, "raman_active": true, "kinetic_energy": "O 97%"}, {"frequency_cm-1": 290, "symmetry": "A1 (∥ c)", "relative_intensity": 41, "raman_active": true, "kinetic_energy": "O 82%"}, {"frequency_cm-1": 290, "symmetry": "B2 (∥ b)", "relative_intensity": 25, "raman_active": true, "kinetic_energy": "O 86%"}, {"frequency_cm-1": 312, "symmetry": "A2", "relative_intensity": null, "raman_active": true, "kinetic_energy": "O 99%"}, {"frequency_cm-1": 323, "symmetry": "B1 (∥ a)", "relative_intensity": 2, "raman_active": true, "kinetic_energy": "O 84%"}, {"frequency_cm-1": 323, "symmetry": "B2 (∥ b)", "relative_intensity": 0, "raman_active": true, "kinetic_energy": "O 78%, Ti 21%"}, {"frequency_cm-1": 382, "symmetry": "A1 (∥ c)", "relative_intensity": 23, "raman_active": true, "kinetic_energy": "O 97%"}, {"frequency_cm-1": 396, "symmetry": "A1 (∥ c)", "relative_intensity": 7, "raman_active": true, "kinetic_energy": "O 96%"}, {"frequency_cm-1": 413, "symmetry": "B1 (∥ a)", "relative_intensity": 65, "raman_active": true, "kinetic_energy": "O 88%"}, {"frequency_cm-1": 428, "symmetry": "B2 (∥ b)", "relative_intensity": 44, "raman_active": true, "kinetic_energy": "O 96%"}, {"frequency_cm-1": 439, "symmetry": "A2", "relative_intensity": null, "raman_active": true, "kinetic_energy": "O 100%"}, {"frequency_cm-1": 446, "symmetry": "A1 (∥ c)", "relative_intensity": 1, "raman_active": true, "kinetic_energy": "Ti 56%, O 43%"}, {"frequency_cm-1": 497, "symmetry": "B1 (∥ a)", "relative_intensity": 66, "raman_active": true, "kinetic_energy": "O 91%"}, {"frequency_cm-1": 518, "symmetry": "B2 (∥ b)", "relative_intensity": 7, "raman_active": true, "kinetic_energy": "Ti 58%, O 42%"}, {"frequency_cm-1": 537, "symmetry": "B2 (∥ b)", "relative_intensity": 0, "raman_active": true, "kinetic_energy": "O 87%"}, {"frequency_cm-1": 557, "symmetry": "A2", "relative_intensity": null, "raman_active": true, "kinetic_energy": "O 97%"}, {"frequency_cm-1": 664, "symmetry": "B2 (∥ b)", "relative_intensity": 100, "raman_active": true, "kinetic_energy": "O 75%, Ti 25%", "motion": "stretches Ti–O"}, {"frequency_cm-1": 669, "symmetry": "A1 (∥ c)", "relative_intensity": 89, "raman_active": true, "kinetic_energy": "O 79%, Ti 21%", "motion": "stretches Ti–O"}, {"frequency_cm-1": 687, "symmetry": "A2", "relative_intensity": null, "raman_active": true, "kinetic_energy": "O 64%, Ti 36%", "motion": "stretches Ti–O"}, {"frequency_cm-1": 746, "symmetry": "B1 (∥ a)", "relative_intensity": 98, "raman_active": true, "kinetic_energy": "O 69%, Ti 30%", "motion": "stretches Ti–O"}, {"frequency_cm-1": 796, "symmetry": "A1 (∥ c)", "relative_intensity": 6, "raman_active": true, "kinetic_energy": "O 84%, Ti 16%", "motion": "stretches Ti–O"}, {"frequency_cm-1": 863, "symmetry": "B2 (∥ b)", "relative_intensity": 6, "raman_active": true, "kinetic_energy": "O 98%", "motion": "stretches Ti–O"}]}, "structure": {"cell": {"a": 15.939, "b": 5.596, "c": 5.562}, "sites": [["Bi", "8b", 0.1693, 0.2063, 0], ["Ti", "4a", 0, 0.3087, 0.4531], ["O", "4a", 0, 0.4205, 0.7658], ["O", "8b", 0.094, 0.1467, 0.3856], ["O", "8b", 0.2458, 0.0297, 0.7122]], "relaxed_in": "r²SCAN", "starting_structure": "a calculated one from the Materials Project"}, "ground_state": {"method": "r²SCAN", "program": "dft", "energy_above_hull_meV_per_atom": 14, "magnetic_order": "none"}, "notes_on_the_results": {"notes": ["The second strongest line, at 746 cm⁻¹, is 98% as strong as the strongest, so a small error could make them change places.", "The Born charges, as means over directions and each element's atoms, are 4.46 for Bi, 4.59 for Ti and −2.70 for O. A line's dipole needn't follow from the mean Born charges, since their principal values run from 3.43 to 5.33 for Bi and from −5.08 to −0.97 for O.", "The remaining notes are on the crystal's structure and ground state.", "Only estimates put some other structures of this formula higher, so one may still be lower. They rest partly on a stored DFT result in the DFT code's r²SCAN+rVV10, shifted by a fit to the scale of the DFT code's r²SCAN, and partly on a structure that a learned potential relaxed, and DFT didn't.", "Without spin–orbit coupling, a wide gap in r²SCAN of an oxide of Bi is typically within about 10% of the measured edge of absorption."]}, "run_times": {"this_property": ["r²SCAN DFPT Γ-point phonons, permittivity and Born charges with their ground state (16 atoms, 36 k-points, further k-points of its own for the field's response): 47 s on 16 vCPUs (AMD EPYC)."]}}